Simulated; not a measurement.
{"formula": "BeSiN2", "space_group": "I-42d", "property": "electric field gradients and quadrupole couplings", "method": {"name": "r²SCAN", "program": "dft", "known_error": "In our tests on 74 crystals, 83 quadrupole couplings of various elements lay typically 10% from the measured ones, and within 25% four times in five, though small ones can be far off."}, "notes": ["The gradients are for atoms at rest. Vzz is the tensor's principal value of largest size. A coupling is the size of eQVzz/h, for the isotope's tabulated quadrupole moment Q (Stone, IAEA, INDC(NDS)-0833, 2021).", "The remaining notes are on the crystal's structure and ground state.", "The gap in r²SCAN is typically 20 to 30% too narrow, by our tests."], "caution": "Some of these results are doubtful; see the notes after them.", "values": {"sites": {"Be": {"Vzz_1e21_V_per_m2": 0.018, "asymmetry": 0.0, "isotope": "9Be", "quadrupole_coupling_size_MHz": 0.023, "highest_NQR_line_MHz": 0.012}, "Si": {"Vzz_1e21_V_per_m2": -0.47, "asymmetry": 0.0}, "N": {"Vzz_1e21_V_per_m2": -1.73, "asymmetry": 0.96, "Vzz_axis": "at 89° to its shortest bond (to Si)", "isotope": "14N", "quadrupole_coupling_size_MHz": 0.854, "highest_NQR_line_MHz": 0.845}}}, "structure": {"cell": {"a": 4.051, "c": 8.116}, "sites": [["Be", "4a", 0, 0, 0], ["Si", "4b", 0, 0, 0.5], ["N", "8d", 0.2558, 0.25, 0.125]], "relaxed_in": "r²SCAN", "starting_structure": "a calculated one from the Alexandria database"}, "ground_state": {"method": "r²SCAN", "program": "dft", "energy_above_hull_meV_per_atom": 0, "magnetic_order": "none"}, "notes_on_the_results": {"notes": ["By Löwdin's projections, N's p orbital along the axis of Vzz holds 1.54 electrons, and the two across it 1.46 each on average. These counts move charge from anions to cations, so they compare only between sites with like neighbours, and to about 0.03 electron. In our tests an imbalance of under 0.2 electron followed the gradient poorly.", "Where the asymmetry is near 1, Vzz's sign and axis say little."]}, "run_times": {"this_property": ["r²SCAN single point with electric field gradients (8 atoms, 600 k-points): 4 s on 4 vCPUs (AMD EPYC).", "r²SCAN single point (8 atoms, 600 k-points): 6 s on 4 vCPUs (AMD EPYC).", "Together these used 40 vCPU-seconds."]}}